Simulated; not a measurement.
{"material": "amorphous Hf₂Si₂O₅N₂", "defect": "Ga in place of Si", "method": "These results are calculated by density functional theory, in the hybrid HSE06 unless a key names another functional. The film is modelled by 6 periodic cells, with no surface, which were chosen from 12 for a low energy, a wide gap and few dangling bonds. First the learned potential PET-MAD-S 1.6 quenched them from the melt at about 70 K/ps, with springs to keep hot anions from pairing. r²SCAN then aged each by keeping whichever of over 100 local disturbances lowered it, and r²SCAN+rVV10 relaxed it to zero stress. Plain r²SCAN then relaxed its atoms once more. Each site is a random Si atom of a cell. The film only relaxes about the defect, and isn't melted or annealed with it, so an impurity that was there during growth may be bonded otherwise. Our plane-wave PAW DFT code relaxed each charge at fixed volume and spin, first in r²SCAN (500 eV) from distorted starts and from the neighbouring charges' structures, and then in HSE06 (450 eV) from the best of those, at Γ. Spin–orbit coupling and zero-point motion are left out. Charged cells have Kumagai and Oba's correction, and vertical levels that of Gake et al., both in our own code, with the film's dielectric constants from perturbation theory in r²SCAN, at Γ in one to three of its cells.", "known_error": "In our tests, mostly on vacancies, H and main-group guests in oxides and nitrides, a site's thermodynamic level in HSE06 moved by 0.05 eV in VASP at the same structures (root mean square), by 0.2 in a cell four times as large, and by 0.2 with 60% more starts, which moved a mean of six sites by 0.1. Most hardly moved, and a few by 1 eV or more. Those starts moved HSE06's vertical levels by 0.4 eV, and formation energies in both HSE06 and r²SCAN by 0.2, apart from two sites in Si₃N₄. Where we compared them, HSE06's gaps of such cells lay from about 1.5 eV under measured ones (SiO₂ and AlN) to about 1 over (Nb₂O₅), so whether a level near an edge is in a real film's gap isn't settled.", "check_against_measurements": "We found no measured level of an identified defect in an amorphous nitride. In HSE06, eleven vertical levels in amorphous oxides were 0.9 eV from measured absorption, photoemission and detrapping energies (root mean square), which misses our bar of 0.6, though an absorption also has the attraction that these leave out. The error in a change was 1.2 eV, against 2.1 for predicting none. HSE06's thermodynamic levels in two silicate glasses failed against redox potentials in melts: under 80% of pairs were in order, and changes were worse than predicting none. A melt compensates each charge and these cells don't, and the errors follow the defect's charge, by about 1 eV for each unit.", "definitions": "A level is the Fermi level at which two relaxed charges are equal in energy, whatever barrier lies between them. A vertical level keeps the atoms of its first charge, and has no attraction between electron and hole. Each method's edges are its own highest filled and lowest empty levels of the same cell with nothing added. They can be tail states, and they and the film's own traps can lie on the miscoordinated atoms that a fast quench leaves. U is the level at which a charge gains an electron less that at which it loses one. It is given only at sites where every carrier is on or beside the defect, and the spin on the Ga changes in both steps with no bond between anions made or broken, so its mean needn't be the difference of the mean levels. A carrier counts as spread if under about half of it lies in a sphere of 15 atoms' volume. So small a cell can't hold a shallow, hydrogen-like state. A state with no unpaired electron is spin-restricted. Each method has its own state of each charge, which is the lowest that it found, except that one with a spread carrier has to be 0.7 eV lower to count, and one with a carrier trapped elsewhere 0.5 eV. Charges that weren't tried can be lower, as the film itself can trap further carriers. A bond is any contact within 0.45 Å of the covalent radii's sum that no third atom bridges at over 80°. Formation energies have the Fermi level at the method's own valence edge, and exchange atoms with α-Ga and Si. They leave out what the glass itself gained, where undoing the defect shows a gain. If the Ga held all the change, its formal valence would be the charge plus 4. An atom's spin or share is that in its Voronoi cell.", "charges_tried": ["0", "−1", "−2", "−3"], "site": "1 of 6", "place_angstrom": [4.4, 7.53, 5.61], "bonds_of_the_Si_that_was_there_in_r2scan": "O at 1.64, O at 1.67, O at 1.68, N at 1.68 Å", "the_host_cells_atoms_by_number_of_bonds_in_r2scan": {"Hf": {"5": 2, "6": 12, "7": 4, "8": 2}, "N": {"3": 13, "4": 7}, "O": {"2": 14, "3": 32, "4": 4}, "Si": {"4": 19, "5": 1}}, "structure_before_relaxing_made_from_the_r2scan_host": {"lattice_angstrom": [[10.863, -0.011, -0.057], [-0.015, 11.334, -0.1], [-0.055, -0.101, 10.907]], "positions_angstrom": {"Hf1": [5.56, 5.99, 1.09], "Hf2": [10.49, 3.2, 0.88], "Hf3": [9.52, 10.22, 4.13], "Hf4": [1.74, 9.05, 3.22], "Hf5": [0.62, 1.36, 3.34], "Hf6": [0.44, 8.53, 8.6], "Hf7": [5.23, 2.88, 7.37], "Hf8": [8.93, 10.75, 7.78], "Hf9": [5.59, 2.89, 0.11], "Hf10": [8.07, 7.49, 9.51], "Hf11": [2.62, 6.98, -0.05], "Hf12": [9.38, 11.02, 0.49], "Hf13": [0.85, 6.94, 5.87], "Hf14": [4.26, 0.03, 8.98], "Hf15": [10.67, 5.39, 9.51], "Hf16": [6.47, 11.1, 5.69], "Hf17": [3.27, 2.99, 2.27], "Hf18": [4.59, 8.29, 8.82], "Hf19": [2.56, 3.46, 9.36], "Hf20": [7.2, 9.18, 2.26], "N21": [7.0, 2.75, 9.11], "N22": [5.1, 4.14, 2.03], "N23": [2.23, 5.58, 9.17], "N24": [4.67, 9.85, 10.13], "N25": [9.68, 6.85, 2.06], "N26": [2.04, 5.26, 6.29], "N27": [10.22, 7.36, 10.27], "N28": [6.91, 11.38, 7.78], "N29": [9.02, 3.53, 5.25], "N30": [5.99, 0.71, 10.44], "N31": [1.25, 2.93, 7.61], "N32": [9.37, 4.76, 0.18], "N33": [6.93, 4.03, 6.92], "N34": [4.03, 9.88, 7.51], "N35": [10.29, 5.86, 4.64], "N36": [5.71, 10.43, 1.79], "N37": [9.92, 0.91, 4.51], "N38": [3.99, 7.01, 7.16], "N39": [10.77, 8.49, 4.27], "N40": [1.44, 8.73, 6.78], "O41": [5.97, 8.06, 5.44], "O42": [4.52, 6.98, 10.51], "O43": [7.49, 5.12, 2.25], "O44": [2.63, 1.54, 3.88], "O45": [8.59, 0.45, 9.8], "O46": [7.48, 9.78, 0.13], "O47": [3.98, 4.35, 7.9], "O48": [4.36, 6.35, 4.48], "O49": [6.58, 3.48, 4.19], "O50": [6.21, 7.43, 2.85], "O51": [7.31, 10.29, 3.91], "O52": [8.21, 5.63, 8.79], "O53": [10.8, 1.52, 9.41], "O54": [7.52, 6.92, 0.5], "O55": [7.28, 5.79, 4.95], "O56": [7.12, 2.6, 1.53], "O57": [4.32, 2.18, 9.01], "O58": [5.87, 4.69, 10.51], "O59": [2.36, 0.46, 9.53], "O60": [0.76, 3.68, 10.27], "O61": [2.21, 8.35, 9.6], "O62": [2.5, 11.21, 5.72], "O63": [3.27, 2.7, 5.91], "O64": [0.99, 5.91, 0.66], "O65": [4.84, 1.06, 6.47], "O66": [6.5, 8.06, 8.6], "O67": [8.31, 7.91, 4.08], "O68": [3.19, 10.23, 2.58], "O69": [10.83, 6.69, 7.71], "O70": [9.93, 1.3, 1.49], "O71": [3.46, 3.32, 0.24], "O72": [1.38, 2.49, 1.76], "O73": [0.21, 10.65, 8.16], "O74": [9.12, 9.87, 2.11], "O75": [4.37, 1.33, 1.89], "O76": [9.16, 8.94, 8.51], "O77": [7.44, 1.4, 5.53], "O78": [3.6, 6.52, 1.88], "O79": [3.47, 8.83, 5.09], "O80": [0.75, 3.29, 4.92], "O81": [4.76, 11.59, 4.2], "O82": [8.56, 10.22, 5.97], "O83": [10.22, 3.71, 2.81], "O84": [2.68, 4.52, 3.42], "O85": [9.56, 3.7, 8.35], "O86": [0.22, 10.55, 10.66], "O87": [1.2, 8.28, 1.44], "O88": [1.98, 7.05, 3.89], "O89": [0.59, 10.74, 3.11], "O90": [9.6, 1.49, 7.09], "Si91": [9.81, 7.2, 3.74], "Si92": [3.15, 6.04, 3.4], "Si93": [1.84, 3.57, 6.14], "Si94": [0.8, 0.15, 9.53], "Si95": [2.78, 9.71, 6.39], "Si96": [9.0, 1.84, 5.51], "Si97": [4.45, 11.24, 2.57], "Si98": [10.89, 7.21, 0.93], "Si99": [6.84, 7.2, 4.36], "Si100": [6.62, 3.7, 2.58], "Si101": [10.59, 2.44, 8.05], "Si102": [8.58, 5.79, 1.21], "Si103": [3.05, 5.69, 7.61], "Si104": [5.96, 10.59, 0.13], "Si105": [7.14, 1.05, 9.25], "Si106": [7.87, 4.06, 8.36], "Si107": [10.3, 4.21, 4.35], "Si108": [3.53, 1.07, 5.26], "Si109": [7.45, 4.24, 5.35], "Ga110": [4.4, 7.53, 5.61]}}, "gap_in_hse06_ev": 4.63, "gap_in_r2scan_ev": 3.72, "levels": [{"charges": "0/−1", "above_valence_edge_in_hse06_ev": 1.26, "below_conduction_edge_in_hse06_ev": 3.38, "above_valence_edge_in_r2scan_ev": 0.73, "notes_on_hse06": ["Here a carrier lies mainly on the film's atoms beyond the defect's first neighbours at charge 0, in a trap that the film has anyway or that the defect made."]}, {"charges": "−1/−2", "above_valence_edge_in_hse06_ev": 4.28, "below_conduction_edge_in_hse06_ev": 0.36, "above_valence_edge_in_r2scan_ev": 3.62, "notes_on_hse06": ["Here a carrier lies mainly on the film's atoms beyond the defect's first neighbours at charge −2, in a trap that the film has anyway or that the defect made."]}, {"charges": "−2/−3", "above_valence_edge_in_hse06_ev": 4.03, "below_conduction_edge_in_hse06_ev": 0.6, "above_valence_edge_in_r2scan_ev": 3.34, "notes_on_hse06": ["Here a carrier lies mainly on the film's atoms beyond the defect's first neighbours at charge −2, in a trap that the film has anyway or that the defect made."]}, {"charges": "−1/−3", "above_valence_edge_in_hse06_ev": 4.15, "below_conduction_edge_in_hse06_ev": 0.48, "above_valence_edge_in_r2scan_ev": 3.48}], "vertical_levels": [{"from_charge": "−3", "to_charge": "−2", "above_valence_edge_in_hse06_ev": 1.37, "below_conduction_edge_in_hse06_ev": 3.26}], "states_in_hse06": [{"charge": "0", "unpaired_electrons": 1, "carriers": "some trapped elsewhere in the film", "lowest_of_the_charges_tried_at_fermi_levels": "below 1.26 eV", "formation_energy_in_r2scan_ev": 3.05, "bonds_of_the_added_Ga": "O at 1.83, O at 1.86, N at 1.87, O at 1.93 Å", "atoms_with_most_spin": [{"atom": "N40", "spin": 0.76, "from_the_added_atom_angstrom": 3.3, "bonds": "Si at 1.75, Hf at 2.21, Hf at 2.23 Å"}, {"atom": "N38", "spin": 0.16, "from_the_added_atom_angstrom": 1.9, "bonds": "Si at 1.68, Ga at 1.87, Hf at 2.15 Å"}], "unpaired_electrons_tried_in_either_method": [1], "starts": {"HSE06": 3, "r²SCAN": 9}, "largest_force_ev_per_angstrom": 0.029, "relaxed_positions_of_atoms_that_moved_over_0.15_angstrom": {"Hf14": [4.37, 0.04, 8.86], "N34": [4.22, 9.88, 7.34], "N38": [3.57, 7.16, 7.24], "N40": [1.55, 8.81, 6.86], "O41": [6.07, 8.25, 5.39], "O48": [4.51, 6.23, 4.39], "O59": [2.4, 0.33, 9.36], "O62": [2.49, 11.38, 5.86], "O66": [6.44, 7.87, 8.57], "O68": [3.13, 10.31, 2.46], "O79": [3.29, 9.08, 4.91], "O86": [0.22, 10.46, 10.51], "Si94": [0.84, 0.06, 9.4], "Si95": [2.87, 9.84, 6.33], "Si103": [2.91, 5.68, 7.66]}}, {"charge": "−1", "unpaired_electrons": 0, "lowest_of_the_charges_tried_at_fermi_levels": "above 1.26 eV and below 4.15 eV", "formation_energy_in_r2scan_ev": 3.78, "correction_included_in_hse06_ev": 0.1, "bonds_of_the_added_Ga": "N at 1.84, O at 1.85, O at 1.87, O at 1.92 Å", "unpaired_electrons_tried_in_either_method": [0], "starts": {"HSE06": 1, "r²SCAN": 8}, "largest_force_ev_per_angstrom": 0.024, "relaxed_positions_of_atoms_that_moved_over_0.15_angstrom": {"N38": [3.88, 7.02, 7.31], "O41": [6.07, 8.3, 5.35], "O48": [4.53, 6.29, 4.37], "O62": [2.45, 11.35, 5.85], "O79": [3.26, 9.05, 4.96]}}, {"charge": "−2", "unpaired_electrons": 1, "carriers": "some trapped elsewhere in the film", "formation_energy_in_r2scan_ev": 7.4, "correction_included_in_hse06_ev": 0.41, "bonds_of_the_added_Ga": "N at 1.83, O at 1.85, O at 1.88, O at 1.93 Å", "atoms_with_most_spin": [{"atom": "Hf7", "spin": 0.38, "from_the_added_atom_angstrom": 5.2, "bonds": "O at 2.08, O at 2.09, O at 2.10, N at 2.13, N at 2.35, O at 2.62 Å"}, {"atom": "Hf14", "spin": 0.15, "from_the_added_atom_angstrom": 4.9, "bonds": "N at 2.04, N at 2.10, O at 2.11, O at 2.17, N at 2.39, O at 2.54, N at 2.69 Å"}], "other_minima": [{"uncorrected_energy_over_this_in_hse06_ev": 0.79, "unpaired_electrons": 1, "carriers": "on or beside the defect"}, {"uncorrected_energy_over_this_in_hse06_ev": 0.88, "unpaired_electrons": 1, "carriers": "on or beside the defect"}], "unpaired_electrons_tried_in_either_method": [1], "starts": {"HSE06": 3, "r²SCAN": 14}, "largest_force_ev_per_angstrom": 0.012, "relaxed_positions_of_atoms_that_moved_over_0.15_angstrom": {"Hf7": [5.32, 2.79, 7.48], "Hf14": [4.41, 0.09, 8.82], "N34": [4.09, 9.83, 7.37], "N38": [3.92, 6.97, 7.32], "O41": [6.08, 8.31, 5.34], "O48": [4.53, 6.3, 4.36], "O57": [4.26, 2.23, 9.17], "O62": [2.43, 11.32, 5.82], "O79": [3.27, 9.03, 4.93]}}, {"charge": "−3", "unpaired_electrons": 0, "carriers": "on or beside the defect", "lowest_of_the_charges_tried_at_fermi_levels": "above 4.15 eV", "formation_energy_in_r2scan_ev": 10.74, "correction_included_in_hse06_ev": 1.06, "bonds_of_the_added_Ga": "N at 1.85, O at 1.86, Si at 2.32 Å", "other_minima": [{"uncorrected_energy_over_this_in_hse06_ev": 0.18, "unpaired_electrons": 0}, {"uncorrected_energy_over_this_in_hse06_ev": 0.64, "unpaired_electrons": 2, "carriers": "some trapped elsewhere in the film"}], "unpaired_electrons_tried_in_either_method": [0, 2], "starts": {"HSE06": 3, "r²SCAN": 21}, "largest_force_ev_per_angstrom": 0.03, "relaxed_positions_of_atoms_that_moved_over_0.15_angstrom": {"Hf13": [0.98, 7.0, 5.8], "Hf16": [6.5, 10.98, 5.56], "N38": [3.84, 6.95, 7.26], "O41": [6.43, 9.0, 5.31], "O48": [4.19, 5.59, 4.41], "O49": [6.62, 3.69, 4.25], "O50": [6.22, 7.56, 2.95], "O51": [7.56, 10.65, 3.68], "O55": [7.55, 6.03, 5.03], "O62": [2.46, 11.39, 5.86], "O67": [8.35, 8.07, 4.02], "O68": [3.11, 10.34, 2.33], "O72": [1.37, 2.31, 1.69], "O74": [9.26, 9.8, 2.02], "O79": [3.1, 9.15, 4.83], "O82": [8.7, 10.31, 5.91], "O84": [2.29, 4.52, 2.99], "Si92": [3.06, 5.87, 3.33], "Si99": [6.73, 7.5, 4.62], "Si109": [7.54, 4.46, 5.39], "Ga110": [4.77, 6.85, 5.65]}}]}